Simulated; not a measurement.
{"material": "amorphous Zr₅₃Ni₃₀Hf₁₇", "family": "amorphous metals", "design": {"base": "Zr", "second": "Ni", "second_percent": 30, "third": "Hf", "third_percent": 17, "fourth": null, "fourth_percent": 0}, "nominal_atomic_percent": {"Hf": 17.0, "Ni": 30.0, "Zr": 53.0}, "method": "One cell of this glass, which learned potentials quenched from the melt and DFT then relaxed. One cell's values scatter about the glass's. So fast a quench leaves more disorder than a real glass has, and the composition may really crystallise or unmix. VASP then calculated the cells in r²SCAN at one k-point, without spin. A cell counts as relaxed if no force is over 0.15 eV/Å. For the moduli, our DFT code relaxed the atoms of this cell further, to a tolerance of 0.01 eV/Å, in r²SCAN at one k-point, at VASP's volume and with spin treated as in VASP. No atom moved by more than 0.07 Å. Our DFT code then relaxed the atoms again under each of six strains, at ±1%. A cell gives no moduli if an atom then moves by over 0.15 Å. One k-point is coarse for a metal, so a finer mesh could move the moduli either way. The moduli are Voigt's averages, an upper bound. Neighbours are counted within the mean of their solid-angle shells, and their means are over the atoms. The mean bond length averages each kind of bond's median. The formation energy is from the elements' crystals and molecules, whose runs had their own cutoff and k-meshes, with no correction.", "check_against_measurements": {"summary": "Against measurements on amorphous metals, this method's mean error, and its root-mean-square error in a change, were: density 3% high and 9% (31 cases); Young's modulus 9% low and 17% (58 cases, and 2 with no value). Over amorphous materials of all sorts, they were 1% high and 2% for 50 bond lengths, and 1% high and 13% for 53 coordination numbers. No formation energy or thermal conductivity was compared. Magnetisations were compared almost only for alloys rich in Fe, Co and Ni. The spins start parallel, so a dilute alloy can keep a moment here and really be no ferromagnet, as Co₄₅Y₅₅ did, with 0.12 T. Moduli for which DFT relaxed the atoms under strain, as here, weren't compared with measurements. In those that were, a learned potential proposed how the atoms shift, which relaxes them less fully, and so gives stiffer values. So this record's method is probably further below measured moduli, on average, than that comparison shows.", "properties": {"density": {"bar": "missed, with an error in a change of 9%, against a bar of 5.5% and 80% for predicting no change", "least_change_taken_as_resolved": "10%"}, "Young's modulus": {"bar": "unchecked", "least_change_taken_as_resolved": "22%"}}}, "atoms_in_the_cell": {"Hf": 17, "Ni": 30, "Zr": 53}, "density_g_per_cm3": 8.404, "youngs_modulus_gpa": 41.822, "mean_coordination": 12.48, "mean_bond_length_angstrom": 3.018, "formation_energy_ev_per_atom": -0.163, "bulk_modulus_gpa": 113.682, "shear_modulus_gpa": 14.535, "failures": [], "structure_from_the_learned_potential": {"cubic_cell_side_angstrom": 12.393, "positions_angstrom": {"Hf": [[9.475, 11.95, 11.908], [1.989, 8.754, 7.34], [7.434, 9.591, 11.412], [9.017, 6.857, 10.298], [10.037, 3.212, 2.475], [8.494, 0.342, 7.678], [11.373, 0.581, 3.725], [2.189, 4.261, 4.664], [4.292, 2.206, 5.593], [4.58, 8.678, 5.468], [0.052, 0.506, 8.255], [10.38, 10.89, 9.265], [6.869, 0.002, 10.422], [11.83, 4.993, 10.021], [5.257, 6.791, 2.993], [2.431, 11.802, 9.896], [9.429, 4.468, 11.946]], "Ni": [[1.353, 6.545, 8.771], [2.368, 9.924, 4.858], [12.168, 0.07, 10.722], [5.312, 1.271, 0.406], [9.83, 5.655, 2.02], [9.121, 1.997, 4.565], [0.001, 3.074, 8.299], [6.903, 0.93, 5.711], [5.842, 7.937, 7.565], [6.134, 9.032, 1.118], [2.346, 6.324, 6.506], [10.78, 10.233, 4.004], [2.876, 3.02, 0.224], [4.034, 11.912, 1.768], [9.882, 9.161, 11.103], [2.357, 10.119, 0.338], [5.019, 4.057, 3.673], [10.505, 12.319, 6.066], [11.775, 3.299, 4.514], [4.897, 4.703, 10.183], [11.569, 11.886, 1.357], [0.558, 10.435, 8.812], [5.118, 3.437, 7.981], [0.423, 7.144, 11.011], [6.345, 7.601, 10.114], [7.027, 5.333, 11.14], [2.741, 1.48, 8.31], [9.253, 0.666, 1.989], [11.731, 8.211, 2.537], [9.763, 7.148, 6.937]], "Zr": [[6.877, 2.003, 3.21], [7.375, 7.09, 5.697], [4.974, 9.944, 8.978], [10.875, 7.196, 0.243], [9.653, 9.751, 6.292], [2.283, 0.039, 3.823], [2.912, 5.103, 1.925], [5.524, 4.217, 0.544], [11.929, 7.916, 5.35], [3.908, 2.119, 2.447], [9.629, 9.92, 1.585], [6.71, 10.537, 6.475], [5.192, 11.815, 4.278], [0.141, 4.546, 0.412], [10.115, 1.95, 9.918], [1.534, 7.608, 0.959], [3.944, 6.756, 8.737], [7.297, 3.378, 6.259], [4.299, 2.067, 10.58], [12.206, 5.643, 3.166], [0.885, 2.538, 2.426], [2.505, 5.326, 11.099], [11.259, 1.767, 0.241], [5.387, 0.757, 7.963], [3.055, 11.661, 6.775], [10.518, 2.431, 6.679], [11.558, 8.063, 8.773], [9.551, 4.827, 8.193], [4.59, 10.861, 11.82], [8.508, 11.832, 4.18], [9.799, 5.081, 5.167], [1.885, 0.293, 0.474], [6.708, 5.632, 8.381], [0.704, 10.206, 2.659], [7.885, 2.098, 0.191], [2.613, 3.979, 7.931], [6.948, 9.342, 3.522], [9.415, 7.648, 3.62], [2.258, 7.373, 4.093], [7.241, 2.979, 9.651], [1.189, 2.402, 10.573], [12.385, 5.219, 6.762], [8.114, 8.865, 8.48], [3.876, 9.465, 2.414], [7.688, 6.955, 0.807], [0.197, 10.9, 5.919], [7.509, 4.916, 3.198], [4.735, 5.44, 5.833], [4.7, 7.277, 12.16], [12.251, 10.087, 11.775], [2.379, 8.727, 10.451], [6.845, 11.729, 1.29], [1.123, 1.803, 5.888]]}}, "structure_relaxed_by_dft": {"cubic_cell_side_angstrom": 12.392, "positions_angstrom": {"Hf": [[9.577, 11.928, 11.796], [1.919, 8.813, 7.371], [7.533, 9.617, 11.338], [8.855, 6.824, 10.467], [9.999, 3.036, 2.476], [8.571, 0.428, 7.659], [11.439, 0.445, 3.648], [2.216, 4.346, 4.621], [4.265, 2.284, 5.598], [4.605, 8.751, 5.442], [12.379, 0.513, 8.307], [10.278, 10.738, 9.182], [6.978, 12.353, 10.29], [11.66, 4.925, 9.966], [5.263, 6.87, 3.048], [2.414, 11.772, 9.905], [9.199, 4.488, 12.103]], "Ni": [[1.236, 6.634, 8.758], [2.378, 9.97, 4.948], [12.181, 0.064, 10.781], [5.386, 1.291, 0.406], [9.904, 5.555, 2.072], [9.197, 2.062, 4.756], [0.311, 3.064, 8.345], [6.97, 0.998, 5.734], [5.798, 7.966, 7.529], [6.18, 9.163, 1.159], [2.237, 6.388, 6.484], [10.737, 10.038, 3.999], [3.064, 3.026, 0.142], [4.317, 11.974, 1.873], [9.954, 9.072, 11.065], [2.455, 10.08, 0.297], [5.115, 4.071, 3.71], [10.654, 0.194, 6.128], [11.702, 3.194, 4.541], [4.572, 4.496, 10.358], [11.768, 11.953, 1.169], [0.527, 10.442, 8.833], [5.031, 3.218, 8.056], [0.292, 7.274, 10.976], [6.143, 7.807, 10.156], [6.762, 5.47, 11.137], [2.645, 1.553, 8.269], [9.37, 0.491, 1.912], [11.706, 8.13, 2.543], [9.93, 7.099, 6.449]], "Zr": [[6.9, 1.912, 3.269], [7.298, 6.911, 5.688], [4.985, 10.023, 8.932], [10.824, 7.164, 0.311], [9.668, 9.664, 6.215], [2.249, 12.344, 3.795], [2.976, 5.104, 1.83], [5.588, 4.14, 0.494], [11.945, 7.801, 5.216], [3.954, 2.116, 2.476], [9.779, 10.015, 1.627], [6.921, 10.497, 6.637], [5.179, 11.872, 4.548], [0.068, 4.544, 0.368], [10.118, 1.971, 9.974], [1.551, 7.642, 0.976], [3.87, 6.806, 8.727], [7.208, 3.469, 6.275], [4.383, 1.865, 10.549], [12.254, 5.499, 3.104], [0.912, 2.508, 2.42], [2.3, 5.516, 11.051], [11.278, 1.836, 0.188], [5.428, 0.658, 7.86], [2.908, 11.813, 6.852], [10.484, 2.64, 6.999], [11.393, 7.931, 8.681], [9.312, 5.202, 8.109], [4.704, 10.874, 11.806], [8.612, 11.862, 4.288], [9.799, 4.915, 5.065], [2.07, 0.276, 0.493], [6.319, 5.515, 8.527], [0.67, 10.17, 2.669], [7.952, 1.982, 0.113], [2.687, 4.031, 7.886], [6.924, 9.45, 3.595], [9.26, 7.576, 3.52], [2.296, 7.453, 4.093], [7.329, 3.021, 9.667], [1.302, 2.454, 10.634], [12.353, 5.237, 6.833], [8.212, 8.454, 8.383], [3.876, 9.539, 2.431], [7.63, 7.125, 0.822], [0.111, 10.844, 5.95], [7.493, 4.881, 3.116], [4.646, 5.506, 5.813], [4.634, 7.232, 12.217], [12.319, 10.068, 11.715], [2.508, 8.753, 10.45], [6.97, 11.758, 1.273], [1.03, 1.908, 5.824]]}}, "run_times": ["tight r²SCAN relaxation in our DFT code, 6 runs (100 atoms): 62 to 291 s each on 16 vCPUs (AMD EPYC, Intel Xeon).", "r²SCAN relaxations in our DFT code at a strain of each sign, 26 runs (100 atoms): 106 to 267 s each on 16 vCPUs (AMD EPYC, Intel Xeon)."]}